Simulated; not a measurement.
{"formula": "Mg4GaAl", "space_group": "Amm2", "property": "orbital make-up of the electronic states", "method": {"name": "r²SCAN, with Löwdin's projections of the states", "program": "our DFT code", "known_error": "In our tests on 61 crystals, our DFT code and VASP agreed within 0.05 eV on a centre and 1 point on a share nine times in ten, but another choice of orbitals often changes a share by 10 to 60% of itself, and typically moves a centre by 0.1 eV, or by 0.3 for an early metal's d and 0.7 for a metal's p."}, "notes": ["Our DFT code projects the states on free atoms' orbitals, made orthogonal by Löwdin's method, and our own script averages over energy, so counts and shares are approximate.", "A shell's centre is the mean energy of the middle 80% of its filled states, over all its element's atoms, and its marks are the means around their 10% and 90% points. Its count includes its share of the bonds, so a formally empty shell has one too.", "Energies are from the Fermi level, and states are counted down to −17 eV. A shell may have gaps between its marks, so its centre is a mean and needn't be a level. Weight in a distant band can pull a mark far out, and the centre too.", "Densities of states are of both spins, and are converged to about 5%, except beside narrow peaks and in dips. Those at the Fermi level are averaged over about 0.1 eV, so beside a steep edge they take in its tail."], "caution": "Some of these results are doubtful; see the notes after them.", "structure": {"cell": {"a": 4.313, "b": 4.286, "c": 12.899}, "sites": [["Mg", "2a", 0, 0, 0], ["Mg", "2a", 0, 0, 0.3255], ["Mg", "2b", 0.5, 0, 0.1572], ["Mg", "2b", 0.5, 0, 0.83], ["Ga", "2a", 0, 0, 0.659], ["Al", "2b", 0.5, 0, 0.4966]], "relaxed_in": "r²SCAN", "starting_structure": "a calculated one from the Alexandria database"}, "values": {"filled_shells": {"Ga 4s": {"electrons_per_atom": 1.6, "centre_eV": -6.06, "lower_mark_eV": -8.5, "upper_mark_eV": -1.8}, "Ga 4p": {"electrons_per_atom": 3.2, "centre_eV": -2.84, "lower_mark_eV": -5.9, "upper_mark_eV": -0.7}, "Al 3p": {"electrons_per_atom": 3.1, "centre_eV": -2.88, "lower_mark_eV": -6.3, "upper_mark_eV": -0.6}}, "states_at_the_fermi_level_per_eV_per_atom": 0.35, "mean_states_per_eV_per_atom_in_ranges_from_the_fermi_level": {"−1.5 to 0 eV": 0.36, "−0.3 to 0 eV": 0.35, "0 to 0.3 eV": 0.35, "0 to 1.5 eV": 0.39}, "shares_at_the_fermi_level_percent": {"Ga 4p": 21, "Al 3p": 21, "Ga 4s": 4, "the rest": 54}, "states_at_the_fermi_level_per_eV_per_atom_of_its_element": {"Ga 4s": 0.083, "Ga 4p": 0.44, "Al 3p": 0.43}}, "ground_state": {"method": "r²SCAN", "program": "our DFT code", "energy_above_hull_meV_per_atom": 64, "magnetic_order": "none"}, "notes_on_the_results": {"notes": ["Within 1.5 eV of the Fermi level the density of states, per eV and atom and averaged over about 0.1 eV, is highest (0.43) at +0.80 eV. Within 1.5 eV of the Fermi level it is lowest (0.34) at +0.05 eV.", "The rest of the states lies in shells that aren't named, such as most elements' outer s, or in no orbital, as between the atoms. At the Fermi level it is so large that the named shells are a poor description. Most metals' empty p shells aren't projected on, so their neighbours' counts and shares take in part of that weight.", "The remaining notes are on the crystal's structure and ground state.", "The crystal's relaxation began in space group Pm with 6 atoms in the primitive cell, and ended within 0.03 Å of the higher symmetry of space group Amm2."]}, "run_times": {"this_property": ["Our DFT code, r²SCAN single point with density of states (6 atoms, 648 k-points, 3,840-point k-mesh for the density of states): 28 s on 16 vCPUs (AMD EPYC)."]}}